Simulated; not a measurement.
{"material": "Al₀.₁₈₇₅Ga₀.₈₁₂₅As/Ge on GaAs(110)", "family": "junctions between semiconductors of different families", "design": {"substrate": "GaAs", "face": "110", "first": "Al0.1875Ga0.8125As", "second": "Ge"}, "junction": "Al₀.₁₈₇₅Ga₀.₈₁₂₅As/Ge on GaAs(110)", "substrate": "GaAs", "face": "110", "method": "VASP. Each layer is strained to the substrate's lattice and relaxed in r²SCAN+rVV10. Its band edges are HSE06's, plus the shift that spin–orbit coupling gives the valence edge in r²SCAN. A superlattice of the two, relaxed in r²SCAN, lines them up. An alloy's conduction edge is the centre of its lowest unfolded valley. Its valence edge comes from the centre of its cell's three top levels, split again by the standard three-band formula, with its parents' calculated splitting under this strain and the cell's own strength of spin–orbit coupling.", "check_against_measurements": {"summary": "Against 14 measured junctions between families, the barrier for holes missed by 0.38 eV on average and by up to 0.75. Ten have germanium or its tin alloy as one side, six of them from one laboratory, and all ten steps came out too large in size. Only two join a III–V to a II–VI, and both came out about 0.2 eV too small. The other two, with silicon and copper chloride, came out 0.6 eV too small, and silicon-rich layers were left out of these rules after that was seen. Ten were measured on (001), where the offset depends on the interface's make-up, and all were calculated on (110). Barriers for electrons missed by 0.34 on average, their changes were no better than predicting none, and the gaps weren't scored.", "properties": {"barrier for holes": {"bar": "missed, with values 0.38 eV off on average against a bar of 0.34, though its error in a change is 0.17 where predicting no change has 0.49", "least_change_taken_as_resolved": "0.65 eV"}}, "failed": {"barrier for electrons": "an error in a change of 0.34 eV, against a bar of 0.17 and 0.33 for predicting no change"}}, "limits": "The atoms are at rest and the interfaces abrupt. Each layer is taken as coherent and uniform, whether or not it could be grown so. This method's gaps are mostly too small, by up to about 0.3 eV in cubic III–V compounds, 0.5 in cubic II–VI ones and 0.9 in ZnO, so it can close a narrow gap that is really open. Real interfaces between families mix and dope each other, which is left out. Against the centre of the top levels in cells of 256 atoms, in r²SCAN without spin–orbit coupling, an alloy's valence edge was mostly within 0.04 eV, but up to 0.12 too low in alloys of very unlike anions, whose highest, partly localised level lay up to 0.18 above it. The small cell also mixes the valleys, so the conduction edge can lie 0.3 eV above the cell's lowest level, and is then uncertain by about 0.1.", "definition": "A barrier is the step in energy that a carrier meets in passing from the first layer into the second, as the mean of the superlattice's two interfaces. For electrons it is the second layer's conduction edge less the first's, and for holes the first layer's valence edge less the second's.", "barriers_eV": {"HSE06": {"electrons": -0.101, "holes": -0.732}, "HSE06 with spin–orbit coupling": {"electrons": -0.101, "holes": -0.722}}, "alignment_as_calculated": "of type I, with both carriers in the second layer, though its smaller barrier is near enough to zero for the method's error to change the type", "first_layer": {"material": "Al0.1875Ga0.8125As", "cell": "one special quasirandom structure of 32 atoms", "unstrained_a_by_Vegards_law_A": 5.654, "mean_strain_in_plane_percent": -0.05, "strain_along_growth_axis_percent": 0.03, "mean_tensile_stress_in_plane_GPa": -0.1, "mean_bond_lengths_A": {"Al–As": 2.447, "Ga–As": 2.448}, "band_gap_eV": {"HSE06": 1.64, "HSE06 with spin–orbit coupling": 1.534}, "HSE06_valleys_above_conduction_edge_eV": {"Γ": [0.0], "L": [0.28, 0.28, 0.28, 0.28], "Δ": [0.42, 0.42, 0.41], "X": [0.42, 0.42, 0.41]}, "splitting_of_top_two_valence_bands_from_its_parents_under_this_strain_eV": 0.004, "small_cells_own_highest_level_above_the_valence_edge_eV": 0.001, "structure_before_relaxing": {"cell_A": [[7.992, 0.0, 0.0], [0.0, 11.302, 0.0], [0.0, 0.0, 7.999]], "symbols": ["Al", "As", "Ga", "As", "Ga", "As", "Ga", "As", "Al", "As", "Ga", "As", "Ga", "As", "Ga", "As", "Ga", "As", "Ga", "As", "Ga", "As", "Ga", "As", "Al", "As", "Ga", "As", "Ga", "As", "Ga", "As"], "positions_A": [[0.0, 0.0, 1.0], [0.0, 1.413, 2.999], [1.998, 2.826, 2.999], [1.998, 4.238, 1.0], [0.0, 0.0, 4.999], [0.0, 1.413, 6.999], [1.998, 2.826, 6.999], [1.998, 4.238, 4.999], [0.0, 5.651, 1.0], [0.0, 7.064, 2.999], [1.998, 8.476, 2.999], [1.998, 9.889, 1.0], [0.0, 5.651, 4.999], [0.0, 7.064, 6.999], [1.998, 8.476, 6.999], [1.998, 9.889, 4.999], [3.996, 0.0, 1.0], [3.996, 1.413, 2.999], [5.994, 2.826, 2.999], [5.994, 4.238, 1.0], [3.996, 0.0, 4.999], [3.996, 1.413, 6.999], [5.994, 2.826, 6.999], [5.994, 4.238, 4.999], [3.996, 5.651, 1.0], [3.996, 7.064, 2.999], [5.994, 8.476, 2.999], [5.994, 9.889, 1.0], [3.996, 5.651, 4.999], [3.996, 7.064, 6.999], [5.994, 8.476, 6.999], [5.994, 9.889, 4.999]]}, "structure_after_relaxing": {"cell_A": [[7.992, 0.0, 0.0], [0.0, 11.302, 0.0], [0.0, 0.0, 7.998]], "symbols": ["Al", "As", "Ga", "As", "Ga", "As", "Ga", "As", "Al", "As", "Ga", "As", "Ga", "As", "Ga", "As", "Ga", "As", "Ga", "As", "Ga", "As", "Ga", "As", "Al", "As", "Ga", "As", "Ga", "As", "Ga", "As"], "positions_A": [[0.0, 0.0, 1.0], [0.0, 1.411, 2.999], [1.998, 2.825, 3.002], [1.998, 4.238, 1.0], [-0.0, 0.004, 4.999], [-0.0, 1.411, 6.999], [1.998, 2.825, 6.995], [1.999, 4.241, 4.999], [0.0, 5.646, 1.0], [-0.0, 7.063, 2.997], [2.0, 8.478, 3.004], [1.996, 9.888, 1.0], [0.0, 5.656, 4.999], [0.0, 7.063, 7.001], [2.0, 8.478, 6.994], [1.998, 9.893, 4.999], [3.996, -0.004, 1.0], [3.996, 1.41, 3.0], [5.994, 2.825, 3.002], [5.994, 4.238, 1.0], [3.996, 0.0, 4.999], [3.996, 1.41, 6.997], [5.994, 2.825, 6.995], [5.992, 4.241, 4.999], [3.996, 5.646, 1.0], [3.996, 7.061, 2.998], [5.992, 8.478, 3.004], [5.996, 9.888, 1.0], [3.996, 5.656, 4.999], [3.996, 7.061, 7.0], [5.992, 8.478, 6.994], [5.994, 9.893, 4.999]]}}, "second_layer": {"material": "Ge", "cell": "four atoms", "unstrained_a_by_Vegards_law_A": 5.65, "mean_strain_in_plane_percent": 0.02, "strain_along_growth_axis_percent": 0.04, "mean_tensile_stress_in_plane_GPa": -0.0, "mean_bond_lengths_A": {"Ge–Ge": 2.447}, "band_gap_eV": {"HSE06": 0.806, "HSE06 with spin–orbit coupling": 0.711}, "HSE06_valleys_above_conduction_edge_eV": {"L": [0.0, 0.0, -0.0, -0.0], "Γ": [0.08], "Δ": [0.24, 0.24, 0.24], "X": [0.44, 0.44, 0.44]}, "r2SCAN_splitting_of_top_two_valence_bands_eV": 0.002, "structure_before_relaxing": {"cell_A": [[3.996, 0.0, 0.0], [0.0, 5.651, 0.0], [0.0, 0.0, 3.995]], "symbols": ["Ge", "Ge", "Ge", "Ge"], "positions_A": [[0.0, 0.0, 0.999], [0.0, 1.413, 2.996], [1.998, 2.826, 2.996], [1.998, 4.238, 0.999]]}, "structure_after_relaxing": {"cell_A": [[3.996, 0.0, 0.0], [0.0, 5.651, 0.0], [0.0, 0.0, 3.997]], "symbols": ["Ge", "Ge", "Ge", "Ge"], "positions_A": [[0.0, 0.0, 0.999], [-0.0, 1.413, 2.998], [1.998, 2.826, 2.998], [1.998, 4.238, 0.999]]}}, "superlattice_before_relaxing": {"cell_A": [[7.992, 0.0, 0.0], [0.0, 11.302, 0.0], [0.0, 0.0, 31.984]], "symbols": ["Al", "As", "Ga", "As", "Ga", "As", "Ga", "As", "Al", "As", "Ga", "As", "Ga", "As", "Ga", "As", "Ga", "As", "Ga", "As", "Ga", "As", "Ga", "As", "Al", "As", "Ga", "As", "Ga", "As", "Ga", "As", "Al", "As", "Ga", "As", "Ga", "As", "Ga", "As", "Al", "As", "Ga", "As", "Ga", "As", "Ga", "As", "Ga", "As", "Ga", "As", "Ga", "As", "Ga", "As", "Al", "As", "Ga", "As", "Ga", "As", "Ga", "As", "Ge", "Ge", "Ge", "Ge", "Ge", "Ge", "Ge", "Ge", "Ge", "Ge", "Ge", "Ge", "Ge", "Ge", "Ge", "Ge", "Ge", "Ge", "Ge", "Ge", "Ge", "Ge", "Ge", "Ge", "Ge", "Ge", "Ge", "Ge", "Ge", "Ge", "Ge", "Ge", "Ge", "Ge", "Ge", "Ge", "Ge", "Ge", "Ge", "Ge", "Ge", "Ge", "Ge", "Ge", "Ge", "Ge", "Ge", "Ge", "Ge", "Ge", "Ge", "Ge", "Ge", "Ge", "Ge", "Ge", "Ge", "Ge", "Ge", "Ge", "Ge", "Ge", "Ge", "Ge"], "positions_A": [[7.992, 0.0, 1.0], [7.992, 1.411, 2.999], [1.998, 2.825, 3.002], [1.998, 4.238, 1.0], [7.992, 0.004, 4.999], [7.992, 1.411, 6.999], [1.998, 2.825, 6.995], [1.999, 4.241, 4.999], [7.992, 5.646, 1.0], [7.992, 7.063, 2.997], [2.0, 8.478, 3.004], [1.996, 9.888, 1.0], [7.992, 5.656, 4.999], [7.992, 7.063, 7.001], [2.0, 8.478, 6.994], [1.998, 9.893, 4.999], [3.996, 11.298, 1.0], [3.996, 1.41, 3.0], [5.994, 2.825, 3.002], [5.994, 4.238, 1.0], [3.996, 0.0, 4.999], [3.996, 1.41, 6.997], [5.994, 2.825, 6.995], [5.992, 4.241, 4.999], [3.996, 5.646, 1.0], [3.996, 7.061, 2.998], [5.992, 8.478, 3.004], [5.996, 9.888, 1.0], [3.996, 5.656, 4.999], [3.996, 7.061, 7.0], [5.992, 8.478, 6.994], [5.994, 9.893, 4.999], [7.992, 0.0, 8.998], [7.992, 1.411, 10.997], [1.998, 2.825, 11.001], [1.998, 4.238, 8.998], [7.992, 0.004, 12.997], [7.992, 1.411, 14.997], [1.998, 2.825, 14.993], [1.999, 4.241, 12.997], [7.992, 5.646, 8.998], [7.992, 7.063, 10.995], [2.0, 8.478, 11.002], [1.996, 9.888, 8.998], [7.992, 5.656, 12.997], [7.992, 7.063, 14.999], [2.0, 8.478, 14.992], [1.998, 9.893, 12.997], [3.996, 11.298, 8.998], [3.996, 1.41, 10.998], [5.994, 2.825, 11.001], [5.994, 4.238, 8.998], [3.996, 0.0, 12.997], [3.996, 1.41, 14.995], [5.994, 2.825, 14.993], [5.992, 4.241, 12.997], [3.996, 5.646, 8.998], [3.996, 7.061, 10.996], [5.992, 8.478, 11.002], [5.996, 9.888, 8.998], [3.996, 5.656, 12.997], [3.996, 7.061, 14.998], [5.992, 8.478, 14.992], [5.994, 9.893, 12.997], [0.0, 0.0, 16.995], [0.0, 1.413, 18.994], [1.998, 2.826, 18.994], [1.998, 4.238, 16.995], [0.0, 0.0, 20.992], [0.0, 1.413, 22.991], [1.998, 2.826, 22.991], [1.998, 4.238, 20.992], [0.0, 0.0, 24.989], [0.0, 1.413, 26.987], [1.998, 2.826, 26.987], [1.998, 4.238, 24.989], [0.0, 0.0, 28.986], [0.0, 1.413, 30.984], [1.998, 2.826, 30.984], [1.998, 4.238, 28.986], [0.0, 5.651, 16.995], [0.0, 7.064, 18.994], [1.998, 8.477, 18.994], [1.998, 9.889, 16.995], [0.0, 5.651, 20.992], [0.0, 7.064, 22.991], [1.998, 8.477, 22.991], [1.998, 9.889, 20.992], [0.0, 5.651, 24.989], [0.0, 7.064, 26.987], [1.998, 8.477, 26.987], [1.998, 9.889, 24.989], [0.0, 5.651, 28.986], [0.0, 7.064, 30.984], [1.998, 8.477, 30.984], [1.998, 9.889, 28.986], [3.996, 0.0, 16.995], [3.996, 1.413, 18.994], [5.994, 2.826, 18.994], [5.994, 4.238, 16.995], [3.996, 0.0, 20.992], [3.996, 1.413, 22.991], [5.994, 2.826, 22.991], [5.994, 4.238, 20.992], [3.996, 0.0, 24.989], [3.996, 1.413, 26.987], [5.994, 2.826, 26.987], [5.994, 4.238, 24.989], [3.996, 0.0, 28.986], [3.996, 1.413, 30.984], [5.994, 2.826, 30.984], [5.994, 4.238, 28.986], [3.996, 5.651, 16.995], [3.996, 7.064, 18.994], [5.994, 8.477, 18.994], [5.994, 9.889, 16.995], [3.996, 5.651, 20.992], [3.996, 7.064, 22.991], [5.994, 8.477, 22.991], [5.994, 9.889, 20.992], [3.996, 5.651, 24.989], [3.996, 7.064, 26.987], [5.994, 8.477, 26.987], [5.994, 9.889, 24.989], [3.996, 5.651, 28.986], [3.996, 7.064, 30.984], [5.994, 8.477, 30.984], [5.994, 9.889, 28.986]]}, "superlattice_after_relaxing": {"cell_A": [[7.992, 0.0, 0.0], [0.0, 11.302, 0.0], [0.0, 0.0, 31.984]], "symbols": ["Al", "As", "Ga", "As", "Ga", "As", "Ga", "As", "Al", "As", "Ga", "As", "Ga", "As", "Ga", "As", "Ga", "As", "Ga", "As", "Ga", "As", "Ga", "As", "Al", "As", "Ga", "As", "Ga", "As", "Ga", "As", "Al", "As", "Ga", "As", "Ga", "As", "Ga", "As", "Al", "As", "Ga", "As", "Ga", "As", "Ga", "As", "Ga", "As", "Ga", "As", "Ga", "As", "Ga", "As", "Al", "As", "Ga", "As", "Ga", "As", "Ga", "As", "Ge", "Ge", "Ge", "Ge", "Ge", "Ge", "Ge", "Ge", "Ge", "Ge", "Ge", "Ge", "Ge", "Ge", "Ge", "Ge", "Ge", "Ge", "Ge", "Ge", "Ge", "Ge", "Ge", "Ge", "Ge", "Ge", "Ge", "Ge", "Ge", "Ge", "Ge", "Ge", "Ge", "Ge", "Ge", "Ge", "Ge", "Ge", "Ge", "Ge", "Ge", "Ge", "Ge", "Ge", "Ge", "Ge", "Ge", "Ge", "Ge", "Ge", "Ge", "Ge", "Ge", "Ge", "Ge", "Ge", "Ge", "Ge", "Ge", "Ge", "Ge", "Ge", "Ge", "Ge"], "positions_A": [[7.992, -0.044, 1.001], [7.992, 1.327, 3.025], [2.0, 2.735, 3.012], [1.998, 4.184, 1.023], [7.992, -0.073, 5.021], [7.992, 1.338, 7.014], [1.999, 2.75, 6.997], [1.999, 4.165, 5.001], [7.992, 5.607, 1.002], [7.992, 6.982, 3.024], [2.001, 8.393, 3.008], [2.003, 9.839, 1.019], [7.992, 5.58, 5.021], [7.992, 6.99, 7.015], [2.0, 8.403, 6.994], [1.998, 9.817, 4.999], [3.996, 11.278, 0.971], [3.996, 1.324, 3.019], [5.992, 2.735, 3.012], [5.994, 4.184, 1.023], [3.996, -0.075, 5.017], [3.996, 1.336, 7.011], [5.993, 2.75, 6.997], [5.993, 4.165, 5.001], [3.996, 5.606, 1.0], [3.996, 6.978, 3.024], [5.991, 8.393, 3.008], [5.989, 9.839, 1.019], [3.996, 5.579, 5.021], [3.996, 6.988, 7.015], [5.992, 8.403, 6.994], [5.994, 9.817, 4.999], [7.992, -0.076, 9.006], [7.992, 1.335, 11.003], [1.998, 2.748, 10.988], [1.998, 4.165, 8.992], [7.992, -0.086, 12.997], [7.992, 1.371, 14.973], [1.998, 2.802, 15.02], [1.999, 4.155, 12.981], [7.992, 5.571, 9.006], [7.992, 6.987, 11.002], [1.999, 8.4, 10.989], [1.996, 9.815, 8.992], [7.992, 5.565, 12.996], [7.992, 7.022, 14.972], [1.998, 8.453, 15.02], [1.998, 9.806, 12.981], [3.996, 11.222, 9.006], [3.996, 1.336, 11.003], [5.994, 2.748, 10.988], [5.994, 4.165, 8.993], [3.996, -0.087, 12.995], [3.996, 1.371, 14.972], [5.994, 2.802, 15.02], [5.993, 4.155, 12.981], [3.996, 5.571, 9.006], [3.996, 6.985, 11.003], [5.992, 8.4, 10.989], [5.996, 9.815, 8.992], [3.996, 5.565, 12.998], [3.996, 7.022, 14.973], [5.994, 8.453, 15.02], [5.994, 9.806, 12.981], [-0.0, 0.025, 17.024], [-0.0, 1.502, 18.982], [1.998, 2.915, 18.995], [1.998, 4.267, 16.963], [-0.0, 0.078, 20.978], [-0.0, 1.49, 22.979], [1.998, 2.904, 22.993], [1.998, 4.316, 20.996], [-0.0, 0.079, 24.978], [0.0, 1.494, 26.973], [1.998, 2.907, 26.994], [1.998, 4.317, 24.992], [0.0, 0.097, 28.975], [-0.0, 1.434, 31.018], [1.994, 2.847, 30.939], [1.999, 4.334, 28.989], [-0.0, 5.676, 17.024], [-0.0, 7.152, 18.982], [1.998, 8.566, 18.995], [1.998, 9.918, 16.963], [-0.0, 5.729, 20.979], [-0.0, 7.141, 22.979], [1.998, 8.555, 22.993], [1.998, 9.967, 20.996], [0.0, 5.73, 24.978], [0.0, 7.143, 26.975], [1.997, 8.557, 26.994], [1.998, 9.968, 24.992], [0.0, 5.748, 28.98], [0.0, 7.089, 31.02], [1.999, 8.498, 30.939], [1.996, 9.983, 28.989], [3.996, 0.025, 17.024], [3.996, 1.502, 18.982], [5.994, 2.915, 18.995], [5.994, 4.267, 16.963], [3.996, 0.078, 20.979], [3.996, 1.49, 22.98], [5.994, 2.904, 22.993], [5.994, 4.316, 20.996], [3.996, 0.079, 24.979], [3.996, 1.494, 26.975], [5.994, 2.907, 26.994], [5.994, 4.317, 24.992], [3.996, 0.09, 28.974], [3.996, 1.442, 31.007], [5.998, 2.847, 30.939], [5.993, 4.334, 28.989], [3.996, 5.676, 17.024], [3.996, 7.153, 18.982], [5.994, 8.566, 18.995], [5.994, 9.918, 16.963], [3.996, 5.729, 20.978], [3.996, 7.142, 22.979], [5.994, 8.555, 22.993], [5.994, 9.967, 20.996], [3.996, 5.731, 24.978], [3.996, 7.144, 26.974], [5.994, 8.557, 26.994], [5.994, 9.968, 24.992], [3.996, 5.749, 28.977], [3.996, 7.088, 31.018], [5.993, 8.498, 30.939], [5.996, 9.983, 28.989]]}, "run_times": ["r²SCAN+rVV10 relaxation of a strained layer in VASP, 2 runs (4 to 32 atoms): 121 to 875 s each on 16 vCPUs (AMD EPYC, Intel Xeon).", "r²SCAN and HSE06 levels of a strained layer in VASP, 2 runs (4 to 32 atoms): 413 to 1,206 s each on 16 vCPUs (AMD EPYC).", "r²SCAN levels of a strained layer, without and with spin–orbit coupling, in VASP, 2 runs (4 to 32 atoms): 45 to 598 s each on 16 vCPUs (AMD EPYC, Intel Xeon).", "r²SCAN relaxation of the superlattice in VASP (128 atoms): 1,116 s on 60 vCPUs (Intel Xeon)."]}